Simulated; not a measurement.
{"formula": "LaPt3Al2", "space_group": "P6/mmm", "property": "surface energy and work function", "of": {"face": "(1 1 -2 1)", "termination": "half a plane of Pt, with LaPt2Al2 at 1.15 Å beneath it as cut"}, "method": {"name": "r²SCAN on a slab", "program": "dft", "known_error": "In our r²SCAN tests, work functions were 0.2 eV too low on average and up to 0.7 (37 faces of 16 crystals), and five elements' mean surface energies within 21% of measurement; compounds' are untested."}, "notes": ["The surface stress is rough: in our test on one face of a metal, it went from 0.8 to 1.9 N/m with the mesh and the thickness.", "The cut leaves half of one plane on each side, and a face that ends in a whole plane can have very different values.", "The slab is bare and stoichiometric. A learned potential (PET-OMat) chose its cut and starting positions, from which r²SCAN relaxed it, with its middle held. A reconstruction may have been missed, and no other thickness was tried.", "The values leave out spin–orbit coupling."], "values": {"surface_energy_J_per_m2": 1.41, "work_function_eV": 3.94, "tensile_surface_stress_averaged_over_directions_N_per_m": 2.0, "outer_atoms_move_out_from_slab_middle_A": {"Pt": -0.54}}, "structure": {"cell": {"a": 5.642, "c": 3.949}, "sites": [["La", "1a", 0, 0, 0], ["Pt", "3g", 0.5, 0, 0.5], ["Al", "2c", "1/3", "2/3", 0]], "relaxed_in": "r²SCAN", "starting_structure": "a calculated one from the Materials Project", "slab": {"atoms": 60, "thickness_A": 11.5, "surface_cell": {"a": 6.89, "b": 13.77, "gamma": 89.6}}}, "ground_state": {"method": "r²SCAN", "program": "dft", "energy_above_hull_meV_per_atom": 0, "magnetic_order": "none"}, "notes_on_the_results": {"notes": ["The cut breaks 16.9 La–Pt (3.44 Å), 12.7 Pt–Al (2.56 Å), 8.4 La–Al (3.26 Å), 8.4 Pt–Pt (2.82 Å) and 2.1 La–La (3.95 Å) bonds per nm², for the two new faces together.", "Another cut of this face gives 1.42 J/m², as the mean of its two sides."]}, "run_times": {"this_property": ["The learned potential PET-OMat, first guess at the structure, which DFT may not use (6 atoms): 8 s on 4 vCPUs (AMD EPYC).", "The learned potential PET-OMat, screening and relaxations of candidate slabs, 4 runs (at most 112 atoms): from 38 s (1 face) to 2.5 min (11 faces) on 16 vCPUs, summing to 5.0 min.", "r²SCAN relaxation in a fixed cell, 5 runs (cell with vacuum): from 19 s (18 atoms, 70 k-points, 5 steps) to 1.7 min (36 atoms, 35 k-points, 7 steps) on 16 vCPUs, summing to 3.8 min.", "r²SCAN single point, 7 runs: from 20 s (12 atoms, 980 k-points) to 71 s (30 atoms, 64 k-points, cell with vacuum) on 16 vCPUs, summing to 5.0 min.", "r²SCAN single point, 3 runs (6 atoms): from 19 s (1,700 k-points) to 98 s (1,856 k-points) on 4 vCPUs (Intel Xeon), summing to 3.0 min.", "r²SCAN relaxation in a fixed cell (60 atoms, 18 k-points, cell with vacuum, 5 steps): 1.8 min on 16 vCPUs (AMD EPYC).", "r²SCAN single point, 2 runs: 72 s (12 atoms, 928 k-points) and 3.0 min (60 atoms, 32 k-points, cell with vacuum) on 16 vCPUs.", "Together these used 5.5 vCPU-hours.", "These runs were for 6 cuts of its faces together."]}}